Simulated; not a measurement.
{"formula": "Sc2V2O7", "space_group": "P-1", "property": "surface energy and band edges", "of": {"face": "(0 0 1)", "terminations": ["ScO, with O at 0.43 Å beneath it as cut", "O, with ScO at 0.74 Å beneath it as cut"]}, "method": {"name": "r²SCAN+U (U = 1 eV on V) on a slab, with HSE06 for the band edges that are marked so", "program": "dft", "known_error": "Magnets with a gap are untested, and on ten faces of other crystals ionisation energies were on average 0.8 eV too low in r²SCAN and 0.4 eV off in HSE06, and up to 1.7 and 1.1 too low. No slab in those tests had a U."}, "notes": ["The slab was started in the crystal's magnetic order, and no other was tried at the face.", "The moments are sizes, for each element's outermost atoms, however deep those lie. Each is within a sphere whose radius is about 0.4 of its atom's shortest bond, so a change in that bond at the face changes the value by that alone.", "The cut breaks 11.0 Sc–O (2.14 to 2.16 Å) and 2.8 V–O (1.78 Å) bonds per nm², for the two new faces together.", "The slab's two sides differ, so its energy and stress are their means, and any pair of numbers is in the order of the terminations.", "The slab is bare and stoichiometric. A learned potential (PET-OMat) chose its cut and starting positions, from which r²SCAN+U relaxed it, with its middle held. A reconstruction may have been missed.", "The remaining notes are on the crystal's structure and ground state.", "The crystal's structure is within 0.1 Å of space group C2/m.", "r²SCAN+U can choose the wrong magnetic order, or give one to a crystal that really has none.", "A U can give moments to a compound with one d electron that really has none, as it does the metal SrVO₃, and VO₂, whose ions really pair.", "With a U, an order of the d orbitals can distort a crystal far more than it really does."], "caution": "Some of these results are doubtful; see the notes after them.", "structure": {"cell": {"a": 5.447, "b": 7.076, "c": 7.827, "alpha": 86.2, "beta": 80.23, "gamma": 70.53}, "sites": [["Sc", "2i", 0.1848, 0.3424, 0.3426], ["Sc", "2i", 0.1885, 0.8442, 0.844], ["V", "2i", 0.2446, 0.8229, 0.4329], ["V", "2i", 0.2501, 0.3244, 0.9248], ["O", "2i", 0.0671, 0.0802, 0.3502], ["O", "2i", 0.0769, 0.5773, 0.8485], ["O", "2i", 0.0999, 0.6301, 0.4247], ["O", "2i", 0.1058, 0.1284, 0.9308], ["O", "2i", 0.44, 0.2981, 0.0982], ["O", "2i", 0.446, 0.8003, 0.5975], ["O", "2i", 0.4974, 0.7522, 0.2502]], "relaxed_in": "r²SCAN+U (U = 1 eV on V)", "starting_structure": "a calculated one from the Materials Project", "slab": {"atoms": 132, "thickness_A": 23.1, "surface_cell": {"a": 7.08, "b": 10.83, "gamma": 71.5}}}, "values": {"mean_surface_energy_J_per_m2": 1.0, "ionisation_energy_eV": [4.74, 4.82], "electron_affinity_eV": [4.02, 4.1], "ionisation_energy_hse06_eV": [5.9, 5.64], "electron_affinity_hse06_eV": [3.65, 3.38], "mean_tensile_surface_stress_averaged_over_directions_N_per_m": -1.2, "outer_atoms_move_out_from_slab_middle_A": [{"Sc": -1.0, "O": -0.34}, {"O": 0.02}], "moment_within_spheres_of_topmost_atoms_μB": [{"V": 1.39}, {"V": 0.01}], "their_moment_within_spheres_in_the_crystal_μB": [{"V": 0.83}, {"V": 0.74}]}, "ground_state": {"method": "r²SCAN+U", "program": "dft", "energy_above_hull_meV_per_atom": 17, "magnetic_order": "ferromagnetic", "kind_of_order_is_decided_in_this_method": false}, "notes_on_the_results": {"notes": ["Relaxing moves Sc atoms by up to 1.1 Å, so the values are of a face that has rearranged, and may no longer end as it was cut.", "In HSE06 the crystal and the slab may have their open shells in different states, so its band edges are less sure.", "In the slab's middle, the orbitals that have a U started from the crystal's own filling. Near its faces they went on from a thinner slab's, which had started from that too. The free atoms were slightly shaken. Some or all of the outer V ions ended in another filling than the crystal's. The outer ions' other fillings weren't searched, and one may lie lower.", "Another cut of this face, which the learned potential puts about as low or lower, wasn't calculated to the end or failed a check.", "The remaining notes are on the crystal's structure and ground state.", "The crystal's relaxation began in space group C2/m with 11 atoms in the primitive cell, and didn't keep that symmetry.", "Learned potentials relaxed some other structures of this formula and put them higher, and DFT didn't calculate them, so one may still be lower."]}, "run_times": {"this_property": ["The learned potential PET-OMat, first guess at the structure, which DFT may not use (44 atoms): 13 s on 4 vCPUs (AMD EPYC).", "The learned potential PET-OMat, screening and relaxations of candidate slabs, 5 runs: from 10 s (at most 96 atoms) to 17 min (at most 200 atoms, 10 faces) on 16 vCPUs (AMD EPYC), summing to 26 min.", "r²SCAN+U relaxation in a fixed cell, 8 runs (spin-polarised): from 3.4 min (44 atoms, 56 k-points, 7 steps) to 29 min (88 atoms, 9 k-points, cell with vacuum, 21 steps) on 16 vCPUs (AMD EPYC), summing to 88 min.", "r²SCAN+U relaxation in a fixed cell, 5 runs (spin-polarised, cell with vacuum): from 6.8 min (132 atoms, 8 k-points, 9 steps) to 14 min (176 atoms, 8 k-points, 7 steps) on 32 vCPUs (AMD EPYC), summing to 53 min.", "r²SCAN+U single point, 19 runs (spin-polarised): from 43 s (44 atoms, 60 k-points) to 13 min (132 atoms, 12 k-points, cell with vacuum) on 16 vCPUs, summing to 88 min.", "r²SCAN+U single point with band energies, 6 runs (spin-polarised): from 12 s (22 atoms, 30 k-points, bands at 1 k-point) to 20 min (176 atoms, 8 k-points, bands at 17 k-points, cell with vacuum) on 16 vCPUs (AMD EPYC), summing to 57 min.", "HSE06 single point with band energies (22 atoms, 30 k-points, bands at 5 k-points, spin-polarised): 89 s on 16 vCPUs (AMD EPYC).", "HSE06 single point, 2 runs (88 atoms, spin-polarised, cell with vacuum): 2.2 h (4 k-points) and 2.8 h (6 k-points) on 32 vCPUs (AMD EPYC).", "HSE06 single point, out of memory, 2 runs (132 atoms, 6 k-points, spin-polarised, cell with vacuum): 73 to 93 s each on 16 vCPUs (AMD EPYC).", "Together these used 258 vCPU-hours.", "These runs were for 6 cuts of its faces together."]}}